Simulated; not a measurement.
{"formula": "In7AlSb8", "space_group": "F-43m", "property": "orbital make-up of the electronic states", "method": {"name": "r²SCAN+rVV10, with Löwdin's projections of the states", "program": "our DFT code", "known_error": "In our tests on 61 crystals, our DFT code and VASP agreed within 0.05 eV on a centre and 1 point on a share nine times in ten, but another choice of orbitals often changes a share by 10 to 60% of itself, and typically moves a centre by 0.1 eV, or by 0.3 for an early metal's d and 0.7 for a metal's p."}, "notes": ["Our DFT code projects the states on free atoms' orbitals, made orthogonal by Löwdin's method, and our own script averages over energy, so counts and shares are approximate.", "A shell's centre is the mean energy of the middle 80% of its filled states, over all its element's atoms, and its marks are the means around their 10% and 90% points. Its count includes its share of the bonds, so a formally empty shell has one too.", "Energies are from the valence-band top, and states are counted down to −17 eV. A shell may have gaps between its marks, so its centre is a mean and needn't be a level. Weight in a distant band can pull a mark far out, and the centre too.", "The shares of the highest filled and the lowest empty state are means over any states that are degenerate with them. Those within 0.3 eV can differ, since a flatter band nearby can outweigh that state.", "The rest of the states lies in shells that aren't named, such as most elements' outer s, or in no orbital, as between the atoms.", "These states are calculated without spin–orbit coupling, which would split In 5p and Sb 5p, and could mix or swap the make-up of the band edges.", "The remaining notes are on the crystal's structure and ground state.", "The ground state's two gaps alone don't show whether spin–orbit coupling has inverted the bands.", "With spin–orbit coupling a gap in r²SCAN+rVV10 is usually too narrow, unless the bands are inverted, so it needn't be nearer the real one than the gap without."], "caution": "Some of these results are doubtful; see the notes after them.", "values": {"filled_shells": {"In 5s": {"electrons_per_atom": 1.1, "centre_eV": -5.95, "lower_mark_eV": -10.0, "upper_mark_eV": -3.3}, "In 5p": {"electrons_per_atom": 1.9, "centre_eV": null, "lower_mark_eV": null, "upper_mark_eV": -1.1}, "Al 3p": {"electrons_per_atom": 1.9, "centre_eV": null, "lower_mark_eV": null, "upper_mark_eV": -1.5}, "Sb 5s": {"electrons_per_atom": 1.5, "centre_eV": -9.37, "lower_mark_eV": -10.4, "upper_mark_eV": -6.0}, "Sb 5p": {"electrons_per_atom": 3.5, "centre_eV": -2.55, "lower_mark_eV": -5.5, "upper_mark_eV": -0.9}}, "shares_within_0.3_eV_of_the_valence_band_top_percent": {"Sb 5p": 81, "In 5p": 16, "Al 3p": 1, "the rest": 2}, "shares_within_0.3_eV_of_the_conduction_band_bottom_percent": {"In 5s": 45, "Sb 5s": 31, "Sb 5p": 8, "In 5p": 6, "Al 3p": 1, "the rest": 8}, "shares_of_the_highest_filled_state_percent": {"Sb 5p": 84, "In 5p": 13, "the rest": 2}, "shares_of_the_lowest_empty_state_percent": {"In 5s": 53, "Sb 5s": 38, "the rest": 9}}, "structure": {"cell": {"a": 12.947}, "sites": [["In", "4a", 0, 0, 0], ["In", "24g", 0.0008, 0.25, 0.25], ["Al", "4b", 0.5, 0.5, 0.5], ["Sb", "16e", 0.3792, 0.3792, 0.3792], ["Sb", "16e", 0.875, 0.875, 0.875]], "relaxed_in": "r²SCAN+rVV10", "starting_structure": "an ordered model of a disordered alloy, made by putting other elements into a structure from the Materials Project or the Crystallography Open Database and relaxing it with the learned potential PET-OMat"}, "ground_state": {"method": "r²SCAN+rVV10", "program": "our DFT code", "energy_above_hull_meV_per_atom": 5, "magnetic_order": "none"}, "notes_on_the_results": {"notes": ["Part of In 5p lies far down, among the s bands, which pull its lower mark down to −9.5 eV, and can pull its centre too, which comes out at −3.52 eV, so neither is given as a value.", "Part of Al 3p lies far down, among the s bands, which pull its lower mark down to −9.6 eV, and can pull its centre too, which comes out at −3.87 eV, so neither is given as a value.", "At the conduction-band bottom the band is so light that few k-points lie near it, so the shares within 0.3 eV of it may be off by 10 points.", "The remaining notes are on the crystal's structure and ground state.", "In r²SCAN+rVV10, a gap as narrow as this crystal's is often half the real one, or less."]}, "run_times": {"this_property": ["Our DFT code, r²SCAN+rVV10 single point with density of states (16 atoms, 4×4×4 k-mesh, 8×8×8 k-mesh for the density of states): 35 s on 16 vCPUs (AMD EPYC)."]}}